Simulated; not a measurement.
{"material": "Pm-3m TbMg(100) on P4/mmm Ba₂Nb₅O₉(001)", "family": "joints between two conductors", "design": {"substrate": "Ba2Nb5O9", "film": "TbMg", "fit": 1}, "method": "One abrupt interface between two stoichiometric slabs in vacuum, at 0 K, with the film strained to the substrate. Each crystal was relaxed beforehand in r²SCAN+rVV10 in VASP. The learned potential PET-MAD ranked its faces and endings, and with D3 chose the arrangement, and but for a ferromagnet set the film's thinning and inner displacements and each slab's far face, which DFT holds as they are. r²SCAN+rVV10 in our DFT code (PAW, 480 eV, dipole correction) relaxed up to 6 Å on each side of the interface, and the same atoms of each slab alone, for up to three pairs of endings. The values are those of the pair with the highest work of separation less what its two cuts cost in the potential.", "check_against_measurements": {"summary": "The works were compared with published values for 30 pairs. The 6 pairs of solid elements, whose values rest on estimated surface energies, were 0.27 J/m² off (root mean square), but the 24 of a metal on a carbide, nitride or boride, mostly measured as liquid drops and then raised by 28% (the median by which the solid metals' calculated surface energies exceed their liquids' measured surface tensions), were 1.3 J/m² too high on average, and their differences hardly beat predicting none (1.15 against 1.26 J/m²). The work functions of 41 faces, nearly all of elements, were 0.31 eV off, and 0.11 eV too low on average. Works between other compounds, and the distance, are unchecked. About a fifth of the library was added after this comparison: most of its magnets, ordered alloys and semimetals, every crystal of over 24 atoms, and those with Pr, Nd or a noble gas.", "properties": {"work of separation": {"bar": "missed, with an error in a change of 1.18 J/m², against a bar of 0.45 and 1.44 for predicting no change", "least_change_taken_as_resolved": "1.45 J/m²"}, "contact potential": {"bar": "missed, with an error in a change of 0.41 eV, against a bar of 0.30 and 0.82 for predicting no change", "least_change_taken_as_resolved": "0.45 eV"}}}, "known_limit": "Where our DFT code holds a lanthanide's 4f shell in the core, it uses pslibrary's PAW files with an added f projector. That projector was set by agreement with VASP, so a repeat in VASP isn't wholly independent. Where a line on other endings gives only their values, their warnings weren't printed. Such an ending may have a field, charge in its bands, next to no gap or rearranged atoms, as about half of those in a test of junctions did.", "warnings": ["The 4f electrons of Tb are held in the core, as for a trivalent atom.", "Nothing tests whether the two crystals would react, or whether this interface could be grown. Other faces, endings or oxygen contents can give very different values."], "substrate": {"formula": "Ba2Nb5O9", "space_group": "P4/mmm", "lattice_lengths_A": [4.168, 4.168, 12.203], "face": "(001)", "cells_in_the_ending": 1, "outer_planes_before_relaxing": "NbO₂, Nb₂O at 2.1 Å", "bare_work_function_eV": 3.1}, "film": {"formula": "TbMg", "space_group": "Pm-3m", "lattice_lengths_A": [3.788, 3.788, 3.788], "face": "(100)", "cells_in_the_ending": 1, "outer_planes_before_relaxing": "Tb, Mg at 1.9 Å", "bare_work_function_eV": 2.89}, "fit": "5 cells of TbMg(100) on 4 of Ba₂Nb₅O₉(001), with [02-1] along [100], in 69.5 Å² and 104 atoms; the film is strained by −1.6% and −1.6% in the plane and +2.1% along its normal", "values": {"work_of_separation_J_per_m2": 2.38, "shortest_distance_across_A": 2.28, "contact_potential_eV": -0.2}, "standard_errors": {}, "definitions": {"work_of_separation_J_per_m2": "The energy to part the interface into two relaxed slabs, with the film still strained.", "shortest_distance_across_A": "The shortest distance between an atom of the substrate and one of the film.", "contact_potential_eV": "The film's work function less the substrate's, on the bare faces that join."}, "search": ["the learned potential PET-MAD, with D3's dispersion, relaxed 32 placings of 4 pairs of endings, and has a work of separation of 2.45 J/m² for this one", "Ba₂Nb₅O₉ ends, before relaxing and in one cell of its face, in NbO₂, Nb₂O at 2.1 Å", "TbMg ends, before relaxing and in one cell of its face, in Tb, Mg at 1.9 Å", "the potential has no spin, and was given Y in place of Tb"], "other_endings": ["in the same DFT with TbMg ending in Mg, Tb at 1.9 Å, which ranks 1.08 J/m² behind: contact potential +0.46 eV and work of separation 1.29 J/m²"], "bonding": "shortest distance across 2.28 Å (Tb–O, the film's atom first); contacts within 1.17 times their covalent radii and 0.7 Å of both atoms' shortest: Tb–O 11.5 per nm² at 2.28–2.37 Å", "structure": {"cell_A": [[8.336, 0.0, 0.0], [0.0, 8.336, 0.0], [0.0, 0.0, 40.32]], "symbols": "Ba O Nb O O O Ba O O Nb Nb Nb O Nb O O Ba O Nb O O O Ba O O Nb Nb Nb O Nb O O Ba O Nb O O O Ba O O Nb Nb Nb O Nb O O Ba O Nb O O O Ba O O Nb Nb Nb O Nb O O Mg Tb Mg Tb Mg Tb Mg Tb Mg Tb Mg Tb Mg Tb Mg Tb Mg Tb Mg Tb Mg Tb Mg Tb Mg Tb Mg Tb Mg Tb Mg Tb Mg Tb Mg Tb Mg Tb Mg Tb", "substrate_atoms": 64, "positions_from_the_learned_potential_A": [[0.01, 8.33, 7.3], [2.08, 2.08, 7.17], [2.08, 2.08, 9.14], [8.34, 2.08, 9.13], [2.09, 8.33, 9.13], [2.08, 2.08, 11.12], [0.0, 8.34, 11.27], [0.01, 2.08, 13.15], [2.08, 0.0, 13.16], [2.09, 2.09, 13.29], [0.0, 2.07, 15.26], [2.09, 0.03, 15.29], [0.0, 8.33, 15.29], [2.19, 2.22, 17.3], [0.11, 2.18, 17.42], [2.02, 0.1, 17.43], [0.01, 4.17, 7.3], [2.08, 6.25, 7.17], [2.08, 6.25, 9.14], [8.34, 6.25, 9.13], [2.09, 4.16, 9.13], [2.08, 6.25, 11.12], [0.0, 4.17, 11.27], [8.33, 6.25, 13.15], [2.08, 4.17, 13.15], [2.08, 6.26, 13.29], [8.33, 6.26, 15.26], [2.1, 4.17, 15.26], [8.34, 4.16, 15.28], [1.95, 6.35, 17.3], [8.24, 6.16, 17.42], [1.99, 4.27, 17.42], [4.18, 8.33, 7.3], [6.25, 2.08, 7.17], [6.25, 2.08, 9.14], [4.17, 2.08, 9.13], [6.25, 8.33, 9.13], [6.25, 2.08, 11.12], [4.17, 8.34, 11.27], [4.17, 2.08, 13.16], [6.25, 8.33, 13.16], [6.25, 2.07, 13.29], [4.2, 2.08, 15.3], [6.25, 8.3, 15.29], [4.17, 8.33, 15.34], [6.4, 1.99, 17.3], [4.27, 2.15, 17.43], [6.31, 8.23, 17.43], [4.18, 4.17, 7.3], [6.25, 6.25, 7.17], [6.25, 6.25, 9.14], [4.17, 6.25, 9.13], [6.25, 4.16, 9.13], [6.25, 6.25, 11.12], [4.17, 4.17, 11.27], [4.16, 6.25, 13.16], [6.25, 4.16, 13.15], [6.24, 6.25, 13.29], [4.14, 6.25, 15.29], [6.24, 4.16, 15.26], [4.17, 4.16, 15.29], [6.16, 6.11, 17.3], [4.07, 6.19, 17.43], [6.35, 4.07, 17.42], [7.51, 1.66, 33.15], [0.0, 4.16, 31.16], [7.51, 1.66, 29.2], [0.0, 4.16, 27.28], [7.51, 1.66, 25.35], [0.0, 4.16, 23.54], [7.5, 2.0, 21.36], [0.0, 4.17, 18.71], [0.84, 6.66, 33.15], [1.67, 0.82, 31.16], [0.84, 6.66, 29.2], [1.67, 0.83, 27.28], [0.84, 6.66, 25.35], [1.62, 0.77, 23.36], [0.85, 6.33, 21.36], [1.67, 0.46, 19.64], [4.17, 8.33, 33.15], [5.01, 2.49, 31.16], [4.17, 8.33, 29.2], [5.01, 2.49, 27.28], [4.17, 8.33, 25.35], [4.94, 2.55, 23.36], [4.17, 8.33, 21.57], [4.64, 2.49, 19.64], [5.84, 4.99, 33.15], [6.67, 7.49, 31.16], [5.84, 4.99, 29.2], [6.67, 7.5, 27.28], [5.84, 5.0, 25.35], [6.72, 7.55, 23.36], [6.17, 5.01, 21.36], [6.68, 7.86, 19.64], [2.51, 3.33, 33.15], [3.34, 5.83, 31.16], [2.51, 3.33, 29.2], [3.34, 5.83, 27.28], [2.5, 3.33, 25.35], [3.39, 5.77, 23.36], [2.17, 3.32, 21.35], [3.71, 5.82, 19.63]], "relaxed_positions_A": [[0.01, 8.33, 7.3], [2.08, 2.08, 7.17], [2.08, 2.08, 9.14], [8.34, 2.08, 9.13], [2.09, 8.33, 9.13], [2.08, 2.08, 11.12], [0.0, 8.34, 11.27], [0.01, 2.07, 13.11], [2.1, 0.0, 13.19], [2.09, 2.09, 13.28], [-0.0, 2.08, 15.2], [2.09, 0.01, 15.32], [-0.0, 8.33, 15.26], [2.19, 2.2, 17.3], [0.08, 2.24, 17.32], [1.98, 0.09, 17.43], [0.01, 4.17, 7.3], [2.08, 6.25, 7.17], [2.08, 6.25, 9.14], [8.34, 6.25, 9.13], [2.09, 4.16, 9.13], [2.08, 6.25, 11.12], [0.0, 4.17, 11.27], [8.33, 6.26, 13.11], [2.09, 4.17, 13.11], [2.08, 6.26, 13.28], [8.34, 6.25, 15.2], [2.09, 4.16, 15.2], [8.34, 4.17, 15.19], [1.96, 6.36, 17.3], [8.26, 6.09, 17.32], [1.93, 4.24, 17.32], [4.18, 8.33, 7.3], [6.25, 2.08, 7.17], [6.25, 2.08, 9.14], [4.17, 2.08, 9.13], [6.25, 8.33, 9.13], [6.25, 2.08, 11.12], [4.17, 8.34, 11.27], [4.17, 2.07, 13.19], [6.24, 8.33, 13.19], [6.26, 2.08, 13.28], [4.18, 2.08, 15.32], [6.25, 8.32, 15.32], [4.17, 8.33, 15.31], [6.37, 1.98, 17.3], [4.26, 2.19, 17.43], [6.36, 8.24, 17.43], [4.18, 4.17, 7.3], [6.25, 6.25, 7.17], [6.25, 6.25, 9.14], [4.17, 6.25, 9.13], [6.25, 4.16, 9.13], [6.25, 6.25, 11.12], [4.17, 4.17, 11.27], [4.17, 6.26, 13.19], [6.24, 4.16, 13.11], [6.24, 6.24, 13.28], [4.15, 6.25, 15.32], [6.25, 4.17, 15.2], [4.17, 4.17, 15.25], [6.15, 6.13, 17.3], [4.07, 6.15, 17.43], [6.41, 4.09, 17.32], [7.51, 1.66, 33.09], [0.0, 4.16, 31.1], [7.51, 1.66, 29.14], [0.0, 4.16, 27.22], [7.5, 1.66, 25.28], [0.0, 4.16, 23.53], [7.51, 1.99, 21.33], [-0.0, 4.16, 18.69], [0.84, 6.66, 33.09], [1.67, 0.82, 31.1], [0.84, 6.66, 29.14], [1.67, 0.83, 27.22], [0.84, 6.66, 25.28], [1.61, 0.76, 23.33], [0.83, 6.33, 21.33], [1.71, 0.44, 19.67], [4.17, 8.33, 33.09], [5.0, 2.49, 31.1], [4.17, 8.33, 29.14], [5.0, 2.49, 27.22], [4.17, 8.33, 25.28], [4.93, 2.55, 23.33], [4.17, 8.33, 21.61], [4.61, 2.46, 19.67], [5.84, 4.99, 33.09], [6.67, 7.49, 31.1], [5.84, 4.99, 29.14], [6.67, 7.5, 27.22], [5.84, 5.0, 25.28], [6.73, 7.57, 23.33], [6.17, 4.99, 21.33], [6.63, 7.89, 19.67], [2.51, 3.33, 33.09], [3.34, 5.83, 31.1], [2.51, 3.33, 29.14], [3.34, 5.83, 27.22], [2.5, 3.33, 25.28], [3.41, 5.77, 23.33], [2.17, 3.33, 21.33], [3.72, 5.87, 19.67]], "largest_force_eV_per_A": 0.06}, "run_times": ["structure search with the learned potential PET-MAD and D3 (104 atoms): 322 s on 16 vCPUs (AMD EPYC).", "r²SCAN+rVV10 relaxation of a slab in our DFT code, 3 runs (64 to 104 atoms): 293 to 2,408 s each on 16 vCPUs (AMD EPYC).", "r²SCAN+rVV10 single point of a slab in our DFT code, 3 runs (64 to 104 atoms): 125 to 872 s each on 16 vCPUs (AMD EPYC).", "r²SCAN+rVV10 relaxation of a slab in our DFT code, 2 runs (40 atoms): 22 to 28 s each on 16 vCPUs (AMD EPYC).", "r²SCAN+rVV10 single point of a slab in our DFT code, 2 runs (40 atoms): 17 to 22 s each on 16 vCPUs (AMD EPYC)."]}